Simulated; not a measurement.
{"formula": "Na8Si7O18", "space_group": "R-3m", "property": "elastic stiffness", "method": {"name": "r²SCAN, from the stresses under strains of about 1% with the atoms relaxed, at 0 K", "program": "dft", "known_error": "In our tests of r²SCAN on semiconductors and insulators without moments, the bulk modulus was typically 6% from the measured one (167 crystals), and the shear modulus 4%, mostly too high (57)."}, "notes": ["The constants are the independent ones, in Voigt's notation, with x along a and y in the plane of a and b.", "The first three moduli are a polycrystal's, as Hill's means of Reuss's and Voigt's bounds, and they give the sound speeds and the Debye temperature. The hydrostatic bulk modulus is a single crystal's, in the limit of zero pressure. The minimum conductivity is Cahill's estimate of what vibrations alone would carry in the same solid fully disordered, at high temperature, and isn't the crystal's.", "An elastically stable crystal can still have unstable vibrations.", "The remaining notes are on the crystal's structure and ground state.", "The measured crystal that matches it was made under high pressure, and may be only metastable at normal pressure.", "The gap in r²SCAN is typically 20 to 30% too narrow, by our tests."], "values": {"bulk_modulus_GPa": 131, "shear_modulus_GPa": 71.7, "young_modulus_GPa": 182, "poisson_ratio": 0.27, "elastically_stable": true, "elastic_constants_GPa": {"C11": 246, "C12": 93.4, "C13": 71.7, "C33": 220, "C44": 64.1, "C14": 9.1}, "density_g_per_cm3": 3.02, "hydrostatic_bulk_modulus_GPa": 131, "bulk_modulus_bounds_GPa": [131, 132], "shear_modulus_bounds_GPa": [70.8, 72.6], "universal_anisotropy_index": 0.13, "bulk_over_shear_modulus": 1.83, "young_moduli_along_x_y_z_GPa": [198, 198, 190], "linear_compressibilities_along_x_y_z_per_TPa": [2.31, 2.31, 3.04], "longitudinal_sound_speed_km_per_s": 8.66, "transverse_sound_speed_km_per_s": 4.87, "mean_sound_speed_km_per_s": 5.42, "debye_temperature_K": 723, "minimum_lattice_thermal_conductivity_W_per_m_K": 2.1}, "structure": {"cell": {"a": 9.896, "c": 12.995}, "sites": [["Na", "6c", 0, 0, 0.2349], ["Na", "9d", 0.5, 0, 0.5], ["Na", "9e", 0.5, 0, 0], ["Si", "3a", 0, 0, 0], ["Si", "18h", 0.1557, 0.8443, 0.5724], ["O", "18g", 0.2655, 0, 0.5], ["O", "18h", 0.0834, 0.9166, 0.0854], ["O", "18h", 0.1105, 0.8895, 0.6775]], "relaxed_in": "r²SCAN", "starting_structure": "a measured one from the Crystallography Open Database"}, "ground_state": {"method": "r²SCAN", "program": "dft", "energy_above_hull_meV_per_atom": 30, "magnetic_order": "none"}, "run_times": {"this_property": ["r²SCAN relaxation in a fixed cell for the elastic constants, 5 runs (33 atoms, 54 k-points): from 8 s (2 steps) to 24 s (5 steps) on 16 vCPUs (AMD EPYC), summing to 83 s."]}}